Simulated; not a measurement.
{"formula": "SrZn2AlSn", "space_group": "I4mm", "property": "Bader charges", "method": {"name": "r²SCAN, with Bader's analysis of the density", "program": "our DFT code", "known_error": "In our tests on over 100 crystals, our DFT code's and VASP's mean charges of an element differed by 0.01 e in the median, and by about 0.3 e at most, in perchlorates, where our DFT code's match a calculation with all the electrons."}, "notes": ["A Bader charge is not an oxidation state: in a salt it's usually smaller, and in an alloy it also counts how the atoms share the space.", "Our own script averages the atoms' charges, and gives any maximum of the density on a bond between two like atoms of a non-metal or metalloid to those atoms.", "Electrons between the atoms, as in an electride, count as an atom's unless the density has a maximum there.", "The values leave out spin–orbit coupling."], "structure": {"cell": {"a": 4.457, "c": 11.346}, "sites": [["Sr", "2a", 0, 0, 0], ["Zn", "4b", 0, 0.5, 0.235], ["Al", "2a", 0, 0, 0.6177], ["Sn", "2a", 0, 0, 0.3773]], "relaxed_in": "r²SCAN", "starting_structure": "a calculated one from the Open Quantum Materials Database"}, "values": {"mean_charges_e": {"Sr": 1.36, "Zn": -0.46, "Al": 0.65, "Sn": -1.09}, "mean_basin_volumes_Å3": {"Sr": 19.9, "Zn": 21.4, "Al": 16.3, "Sn": 33.7}}, "ground_state": {"method": "r²SCAN", "program": "our DFT code", "energy_above_hull_meV_per_atom": 39, "magnetic_order": "none"}, "run_times": {"this_property": ["Our DFT code, r²SCAN single point with Bader charges (5 atoms, 864 k-points): 18 s on 4 vCPUs (AMD EPYC)."]}}